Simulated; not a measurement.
{"formula": "FeCo5Ga6", "space_group": "Immm", "property": "electric field gradients and quadrupole couplings", "method": {"name": "r²SCAN", "program": "dft", "known_error": "In our tests on 74 crystals, none a known magnet or with a U, 83 quadrupole couplings lay typically 10% from the measured ones, but small ones can be far off, and in four salts with nearly degenerate d orbitals Fe's Mössbauer splittings were mostly 1.6 to 3 times too large."}, "notes": ["The gradients are for atoms at rest. Vzz is the tensor's principal value of largest size. A coupling is the size of eQVzz/h, for the isotope's tabulated quadrupole moment Q (Stone, IAEA, INDC(NDS)-0833, 2021). A site's number counts its element's sites in the structure's order.", "The gradients are those of the magnetic state, whose order, uneven filling of the orbitals or slight distortion can give a site a gradient or an asymmetry that the structure's symmetry forbids. Where it makes a site's atoms differ, the largest is given. An NQR line leaves out the hyperfine field of that order, which would split it.", "The remaining notes are on the crystal's structure and ground state.", "r²SCAN puts the magnetic metals Cr, Fe and Co too low in energy beside many of their compounds, so one that has been made can seem unstable, most of all where that element is among its competing phases.", "r²SCAN can give a metal moments that are too large, or that the real one lacks, and can choose the wrong order."], "caution": "Some of these results are doubtful; see the notes after them.", "structure": {"cell": {"a": 3.999, "b": 5.881, "c": 12.001}, "sites": [["Fe", "2a", 0, 0, 0], ["Co", "2d", 0.5, 0, 0.5], ["Co", "4i", 0, 0, 0.3329], ["Co", "4j", 0.5, 0, 0.1689], ["Ga", "4h", 0, 0.2492, 0.5], ["Ga", "8l", 0, 0.2504, 0.1661]], "relaxed_in": "r²SCAN", "starting_structure": "a calculated one from the Alexandria database"}, "values": {"sites": {"Fe": {"Vzz_1e21_V_per_m2": -0.42, "asymmetry": 0.97}, "Co1": {"Vzz_1e21_V_per_m2": 0.98, "asymmetry": 0.22, "isotope": "59Co", "quadrupole_coupling_size_MHz": 9.97, "highest_NQR_line_MHz": 2.13}, "Co2": {"Vzz_1e21_V_per_m2": 1.94, "asymmetry": 0.07, "isotope": "59Co", "quadrupole_coupling_size_MHz": 19.7, "highest_NQR_line_MHz": 4.21}, "Co3": {"Vzz_1e21_V_per_m2": 2.59, "asymmetry": 0.04, "isotope": "59Co", "quadrupole_coupling_size_MHz": 26.3, "highest_NQR_line_MHz": 5.64}, "Ga1": {"Vzz_1e21_V_per_m2": 1.38, "asymmetry": 0.18, "Vzz_axis": "along c", "isotope": "69Ga", "quadrupole_coupling_size_MHz": 5.7, "highest_NQR_line_MHz": 2.86}, "Ga2": {"Vzz_1e21_V_per_m2": -1.1, "asymmetry": 0.64, "Vzz_axis": "at 27° to its shortest bond (to Co)", "isotope": "69Ga", "quadrupole_coupling_size_MHz": 4.56, "highest_NQR_line_MHz": 2.43}}}, "ground_state": {"method": "r²SCAN", "program": "dft", "energy_above_hull_meV_per_atom": 73, "magnetic_order": "antiferromagnetic"}, "notes_on_the_results": {"notes": ["By Löwdin's projections, Ga1's p orbital along the axis of Vzz holds 0.80 electrons, and the two across it 0.82 each on average; Ga2's p orbital along the axis of Vzz holds 0.83 electrons, and the two across it 0.81 each on average. These counts move charge from anions to cations, so they compare only between sites with like neighbours, and to about 0.03 electron. In our tests an imbalance of under 0.2 electron followed the gradient poorly.", "At Fe, Co1, Co2 and Co3, a coarser mesh of k-points may change the gradient by up to a quarter, or by 0.04 × 10²¹ V/m² where it is small.", "Where the asymmetry is near 1, Vzz's sign and axis say little."]}, "run_times": {"this_property": ["r²SCAN single point with electric field gradients, 2 runs (24 atoms, spin-polarised): 3.2 min (324 k-points) and 6.3 min (672 k-points) on 16 vCPUs (AMD EPYC).", "r²SCAN single point (24 atoms, 324 k-points, spin-polarised): 3.5 min on 16 vCPUs (AMD EPYC).", "Together these used 3.5 vCPU-hours."]}}